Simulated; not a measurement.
{"formula": "In2AsP", "space_group": "I-42d", "property": "Bader charges", "method": {"name": "r²SCAN+rVV10, with Bader's analysis of the density", "program": "our DFT code", "known_error": "In our tests on over 100 crystals, our DFT code's and VASP's mean charges of an element differed by 0.01 e in the median, and by about 0.3 e at most, in perchlorates, where our DFT code's match a calculation with all the electrons."}, "notes": ["A Bader charge is not an oxidation state: in a salt it's usually smaller, and in an alloy it also counts how the atoms share the space.", "Our own script averages the atoms' charges, and gives any maximum of the density on a bond between two like atoms of a non-metal or metalloid to those atoms."], "caution": "The crystal's structure or ground state is in some doubt; see the notes after the results.", "values": {"mean_charges_e": {"In": 0.9, "As": -0.85, "P": -0.95}, "mean_basin_volumes_Å3": {"In": 22.4, "As": 32.4, "P": 29.9}}, "structure": {"cell": {"a": 5.984, "c": 11.958}, "sites": [["In", "8d", 0.2606, 0.25, 0.125], ["As", "4a", 0, 0, 0], ["P", "4b", 0, 0, 0.5]], "relaxed_in": "r²SCAN+rVV10", "starting_structure": "a calculated one from the Alexandria database"}, "ground_state": {"method": "r²SCAN+rVV10", "program": "our DFT code", "energy_above_hull_meV_per_atom": 2, "magnetic_order": "none"}, "notes_on_the_results": {"notes": ["The remaining notes are on the crystal's structure and ground state.", "At its size, the gap in r²SCAN+rVV10 is typically 20 to 40% too narrow, by our tests, and can be under half the real one."]}, "run_times": {"this_property": ["Our DFT code, r²SCAN+rVV10 single point with Bader charges (8 atoms, 200 k-points): 41 s on 4 vCPUs (Intel Xeon)."]}}